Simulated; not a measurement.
{"formula": "AlAs3O9", "space_group": "Cc", "property": "effective masses", "method": {"name": "r²SCAN without spin–orbit coupling or phonons, as the bare bands' conductivity masses, averaged over each edge's carriers at 300 K", "program": "The DFT code and BoltzTraP2 26.3.1", "known_error": "We have no test on bands as narrow as its holes', whose masses depend strongly on the functional, and whose real carriers often hop as small polarons, while in our tests the electrons' masses of 12 semiconductors were 8% off HSE06's."}, "notes": ["A carrier's mass is the harmonic mean over directions.", "The distance to the next band is the least at one k-point, among the states within 0.1 eV of the edge.", "Values are capped at 50 mₑ. A heavier mass is only rough, and the interpolation's noise can make it far too light.", "Coordinates of k are in the reciprocal axes of the conventional cell.", "The remaining notes are on the crystal's structure and ground state.", "The gap in r²SCAN is typically 20 to 30% too narrow, by our tests."], "values": {"electron_mass_mₑ": 0.54, "electron_masses_by_direction_mₑ": {"along b": 0.51, "along [10−1]": 0.54, "at 21° from the normal to the ab plane": 0.58}, "electron_density_of_states_mass_mₑ": 0.53, "effective_density_of_conduction_states_at_300_K_per_cm3": 9.7e+18, "conduction_bottom_at": "Γ", "distance_to_the_next_conduction_band_eV": 1.38, "hole_mass_mₑ": 6.6, "hole_masses_by_direction_mₑ": {"at 10° from the normal to the bc plane": 2.4, "at 10° from c": 44, "along b": "over 50"}, "hole_density_of_states_mass_mₑ": 15, "effective_density_of_valence_states_at_300_K_per_cm3": 1.5e+21, "valence_top_at": "near k = (0.28, 0, −0.4)", "distance_to_the_next_valence_band_eV": 0.01}, "structure": {"cell": {"a": 13.337, "b": 6.591, "c": 9.596, "beta": 126.55}, "sites": [["Al", "4a", 0, 0.233, 0], ["As", "4a", 0.1271, 0.1036, 0.8158], ["As", "4a", 0.2391, 0.468, 0.7317], ["As", "4a", 0.3711, 0.0826, 0.681], ["O", "4a", 0.0114, 0.106, 0.8326], ["O", "4a", 0.1123, 0.038, 0.1647], ["O", "4a", 0.145, 0.3515, 0.7758], ["O", "4a", 0.1455, 0.3772, 0.0721], ["O", "4a", 0.2688, 0.2813, 0.6321], ["O", "4a", 0.2768, 0.077, 0.0062], ["O", "4a", 0.3613, 0.4411, 0.4152], ["O", "4a", 0.4064, 0.0384, 0.3544], ["O", "4a", 0.4823, 0.1678, 0.6705]], "relaxed_in": "r²SCAN", "starting_structure": "a calculated one from the Alexandria database"}, "ground_state": {"method": "r²SCAN", "program": "dft", "energy_above_hull_meV_per_atom": 29, "magnetic_order": "none"}, "notes_on_the_results": {"notes": ["Holes, whose edge lies at a point near k = (0.28, 0, −0.4): 2.41 mₑ at 10° from the normal to the bc plane, 44.3 at 10° from c and 61 along b, with a harmonic mean of 6.60. Their density-of-states mass, with all bands and valleys, is 15.0 mₑ. At the edge's own wavevector, the next band lies 0.24 eV lower. Among the states within 0.1 eV of the edge, that vertical distance falls to about 0.01 eV."]}, "run_times": {"this_property": ["r²SCAN single point with band energies, 5 runs (26 atoms, 36 k-points): from 16 s (bands at 55 k-points) to 67 s (bands at 320 k-points) on 16 vCPUs (AMD EPYC), summing to 4.2 min.", "r²SCAN single point with band energies (26 atoms, 36 k-points, bands at 1 k-point): 27 s on 4 vCPUs (Intel Xeon).", "BoltzTraP2, band interpolation and Boltzmann transport (26 atoms, 6 bands, 558 irreducible k-points): 7 s on 4 vCPUs (Intel Xeon).", "Together these used 70 vCPU-minutes."]}}